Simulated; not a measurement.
{"series": "Cu in place of Al at the dislocations of AlAs", "what_changes": "the dislocation", "about": "These values are gathered from the members' own records, and the series may have further members that aren't given here. A pair of members is compared in the methods that have both. The methods disagree on it if two put it in opposite orders, each by more than any stated margin, and it's otherwise too close to tell if one is within that margin. Signs are counted likewise. A percentage is null where the mean size is within the margin. Agreement between methods doesn't show that they're right.", "quantities": [{"quantity": "the binding energy at the best place found, with the Fermi level at mid-gap unless a note says otherwise, in eV (positive for attraction)", "methods_and_checks": ["Plane-wave PAW DFT, on periodic arrays of dislocations 1 to 4 nm apart. r²SCAN relaxed the structures, and the other methods are single points. This kind of calculation missed its small check against measurements. In Si, r²SCAN binds neutral O 44% and neutral B 90% more strongly than measured, and neutral Au 53% more weakly, though measurements average over sites. A weaker check of sites, mostly against images of nitride alloys, passed with 9 of 10: in eight cases in GaN, AlN and diamond (four from one experiment) r²SCAN puts the solute on the observed side of the core, as its size alone would, and in GaN it picks the dislocation that gathers more Al, but not the one that gathers more Mg. Binding energies in other hosts, and the charge levels, are unchecked."], "members": [{"member": "90° Shockley partial (Al core; double period)", "note": "Its charge is +2 at the core and −1 in the perfect crystal. Its record lists doubts."}, {"member": "90° Shockley partial (As core; double period)", "note": "Its charge is −2 at the core and −1 in the perfect crystal. Its record lists doubts."}, {"member": "30° Shockley partial (Al core)", "note": "Its charge is 0 at the core and −1 in the perfect crystal.", "r²SCAN": 1.42, "HSE06": 1.57, "dielectric-dependent r²SCAN hybrid": 1.52}, {"member": "30° Shockley partial (As core)", "note": "Its charge is −1 at the core and −1 in the perfect crystal. Its record lists doubts.", "r²SCAN": 0.89, "HSE06": 0.94, "dielectric-dependent r²SCAN hybrid": 0.93}, {"member": "perfect 60° dislocation (Al core)", "note": "Its charge is 0 at the core and −1 in the perfect crystal.", "r²SCAN": 1.69, "HSE06": 1.88, "dielectric-dependent r²SCAN hybrid": 1.76}, {"member": "perfect 60° dislocation (As core)", "note": "Its charge is 0 at the core and −1 in the perfect crystal.", "r²SCAN": 0.96, "HSE06": 1.19, "dielectric-dependent r²SCAN hybrid": 1.07}]}]}